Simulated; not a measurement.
{"formula": "Ni5AuAl4", "space_group": "P4/mmm", "property": "optical response and colour of a metal", "method": {"name": "r²SCAN", "program": "dft", "known_error": "In our tests on 21 metals, its reflectance near 633 nm missed the measured one by 4 percentage points in the median, but by 19 to 28 in copper, TiN and AuAl₂, and in an earlier test by 38 in VN."}, "notes": ["The spectrum is that of independent particles, without local fields or spin–orbit coupling. The free electrons' damping isn't calculated, but taken as 0.1 eV. The transitions between bands are smeared by 0.1 eV, and their lifetimes, which would smooth peaks and dips, are left out.", "A reflectance is a flat surface's at normal incidence, and the colour is that of its mirror reflection in daylight. They and ε are means over polarisations. The film is free-standing and has that mean ε, and the sunlight is AM1.5G. The sphere is far smaller than the wavelength, and a value for a range is a mean over photon energy.", "The lowest plasmon is taken as the first energy at which ε₁ rises through zero with an ε₂ under 2, or under 5 if that zero is sharp. The strongest peak of energy loss can lie far higher. Over 8 eV ε₁ often grazes zero, so the plasmon can be many eV wide, and another zero could have counted. Its energy hasn't been tested against measurement."], "values": {"unscreened_plasma_energy_of_free_electrons_eV": 6.11, "least_unscreened_plasma_energy_over_polarisations_eV": 5.67, "polarisation_of_plasmon_and_onset": "across c", "lowest_plasmon_eV": 16.1, "interband_onset_eV": null, "reflectance_percent": {"450 nm": 44, "550 nm": 48, "633 nm": 56, "650 nm": 58}, "permittivity_at_633_nm": {"ε1": -5.0, "ε2": 11}, "interband_ε2": {"0.5 eV": 27, "0.75 eV": 21, "1 eV": 27, "1.25 eV": 22, "1.5 eV": 15, "2 eV": 10, "3 eV": 9.2, "5 eV": 8.1}, "plasmonic_quality_−ε1/ε2_at_633_nm": 0.47, "colour_CIELAB": {"L*": 75, "a*": 4, "b*": 5, "C*": 7}, "sunlight_absorbed_by_an_opaque_piece_percent": 37, "daylight_through_a_10_nm_film_percent": 38, "width_of_hyperbolic_range_eV": 0.0, "absorption_of_a_small_sphere_in_water_um2_per_um3": {"400 to 700 nm": 24, "700 to 1350 nm": 5.7}, "mean_interband_ε2_from_800_to_2500_nm": 22}, "structure": {"cell": {"a": 2.871, "c": 14.753}, "sites": [["Ni", "1a", 0, 0, 0], ["Ni", "2g", 0, 0, 0.1928], ["Ni", "2g", 0, 0, 0.3811], ["Au", "1d", 0.5, 0.5, 0.5], ["Al", "2h", 0.5, 0.5, 0.0967], ["Al", "2h", 0.5, 0.5, 0.2911]], "relaxed_in": "r²SCAN", "starting_structure": "a calculated one from the Alexandria database"}, "ground_state": {"method": "r²SCAN", "program": "dft", "energy_above_hull_meV_per_atom": 27, "magnetic_order": "none"}, "notes_on_the_results": {"notes": ["The free electrons' plasma energy is 6.11 eV (6.3 across c and 5.7 along c). The plasmon is given for light polarised across c, where the crystal conducts best. That polarisation's ε₁ first rises through zero at 3.50 eV, but with an ε₂ of 6.7 that is too damped to count as a plasmon. The lowest zero that is sharp, or has little loss, is the plasmon at 16.10 eV.", "Up to 8 eV, the mean ε₂ of the transitions between bands has a local peak of 12 at 4.5 eV. For light polarised across c, the ε₂ of the transitions between bands is already over 1 at 0.3 eV, the lowest energy that is looked at, so no onset is given. A clear window, in which it stays under 1 just above the plasmon, is looked for only where the plasmon lies under 5 eV.", "At 633 nm, depending on the polarisation, it reflects 58% across c and 52% along c, a contrast of 6 points.", "Between 0.5 and 5 eV, a small sphere of it in water absorbs with its most prominent peak at 3.48 eV, where its cross-section for each volume is 40 μm² per μm³ and ε is −0.14 + 6.8i for the polarisation that absorbs most. By 5 eV that cross-section has risen further, to 52. The sphere's plasmon needs ε₁ near −3.5 and a small ε₂.", "From 2.48 eV to 3.50 eV, ε₁ is negative for one polarisation and positive for another, and that is the widest of several such stretches. But to count as hyperbolic it has to be larger in size than ε₂ in both, and no such range is 0.05 eV wide. Within that stretch it comes nearest at 2.84 eV, where ε is −1.8 + 10i across c and 1.4 + 9.6i along c."]}, "run_times": {"this_property": ["r²SCAN single point with independent-particle optics (10 atoms, 484 k-points, 242-point k-mesh for the optics, 129 bands, k·p interpolation between the k-points): 1.7 min on 4 vCPUs (AMD EPYC)."]}}